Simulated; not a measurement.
{"material": "amorphous LaAlO₃", "defect": "Pb in place of Al", "method": "These results are calculated by density functional theory, in the hybrid HSE06 unless a key names another functional. The film is modelled by 6 periodic cells, with no surface, which were chosen from 8 for a low energy and a wide gap. First the learned potential PET-MAD-S 1.6 quenched them from the melt at about 60 K/ps, with springs to keep hot anions from pairing. r²SCAN then aged each by keeping whichever of over 100 local disturbances lowered it, and r²SCAN+rVV10 relaxed it to zero stress. Plain r²SCAN then relaxed its atoms once more. Each site is a random Al atom of a cell. The film only relaxes about the defect, and isn't melted or annealed with it, so an impurity that was there during growth may be bonded otherwise. Our plane-wave PAW DFT code relaxed each charge at fixed volume and spin, first in r²SCAN (500 eV) from distorted starts and from the neighbouring charges' structures, and then in HSE06 (450 eV) from the best of those, at the k-point (¼, ¼, ¼), with Γ too for the band edges. Spin–orbit coupling and zero-point motion are left out. Charged cells have Kumagai and Oba's correction, and vertical levels that of Gake et al., both in our own code, with the film's dielectric constants from perturbation theory in r²SCAN, at Γ in one to three of its cells.", "known_error": "In our tests, mostly on vacancies, H and main-group guests in oxides and nitrides, a site's thermodynamic level in HSE06 moved by 0.05 eV in VASP at the same structures (root mean square), by 0.2 in a cell four times as large, and by 0.2 with 60% more starts, which moved a mean of six sites by 0.1. Most hardly moved, and a few by 1 eV or more. Those starts moved HSE06's vertical levels by 0.4 eV, and formation energies in both HSE06 and r²SCAN by 0.2, apart from two sites in Si₃N₄. Where we compared them, HSE06's gaps of such cells lay from about 1.5 eV under measured ones (SiO₂ and AlN) to about 1 over (Nb₂O₅), so whether a level near an edge is in a real film's gap isn't settled.", "check_against_measurements": "In HSE06, eleven vertical levels in amorphous oxides were 0.9 eV from measured absorption, photoemission and detrapping energies (root mean square), which misses our bar of 0.6, though an absorption also has the attraction that these leave out. The error in a change was 1.2 eV, against 2.1 for predicting none. HSE06's thermodynamic levels in two silicate glasses failed against redox potentials in melts: under 80% of pairs were in order, and changes were worse than predicting none. A melt compensates each charge and these cells don't, and the errors follow the defect's charge, by about 1 eV for each unit.", "definitions": "A level is the Fermi level at which two relaxed charges are equal in energy, whatever barrier lies between them. A vertical level keeps the atoms of its first charge, and has no attraction between electron and hole. Each method's edges are its own highest filled and lowest empty levels of the same cell with nothing added. They can be tail states, and they and the film's own traps can lie on the miscoordinated atoms that a fast quench leaves. U is the level at which a charge gains an electron less that at which it loses one. It is given only at sites where every carrier is on or beside the defect, and the spin on the Pb changes in both steps with no bond between anions made or broken, so its mean needn't be the difference of the mean levels. A carrier counts as spread if under about half of it lies in a sphere of 15 atoms' volume. So small a cell can't hold a shallow, hydrogen-like state. A state with no unpaired electron is spin-restricted. Each method has its own state of each charge, which is the lowest that it found, except that one with a spread carrier has to be 0.7 eV lower to count, and one with a carrier trapped elsewhere 0.5 eV. Charges that weren't tried can be lower, as the film itself can trap further carriers. A bond is any contact within 0.45 Å of the covalent radii's sum that no third atom bridges at over 80°. Formation energies have the Fermi level at the method's own valence edge, and exchange atoms with fcc Pb and fcc Al. They leave out what the glass itself gained, where undoing the defect shows a gain. If the Pb held all the change, its formal valence would be the charge plus 3. An atom's spin or share is that in its Voronoi cell.", "charges_tried": ["+1", "0", "−1"], "site": "6 of 6", "place_angstrom": [1.31, 3.86, 5.98], "bonds_of_the_Al_that_was_there_in_r2scan": "O at 1.73, O at 1.81, O at 1.86, O at 1.86, O at 1.87 Å", "the_host_cells_atoms_by_number_of_bonds_in_r2scan": {"Al": {"4": 16, "5": 5}, "La": {"6": 9, "7": 7, "8": 5}, "O": {"3": 21, "4": 41, "5": 1}}, "structure_before_relaxing_made_from_the_r2scan_host": {"lattice_angstrom": [[11.279, -0.109, -0.594], [-0.114, 11.239, 0.121], [-0.589, 0.108, 11.997]], "positions_angstrom": {"Al1": [9.94, 8.57, 10.46], "Al2": [10.45, 3.43, 3.3], "Al3": [5.85, 9.24, 1.19], "Al4": [0.14, 8.69, 5.21], "Al5": [9.59, 3.07, 6.33], "Al6": [3.1, 6.09, 8.29], "Al7": [7.46, 5.96, 12.18], "Al8": [9.51, 1.26, 1.74], "Al9": [6.97, 2.63, 9.95], "Al10": [7.73, 1.95, 4.01], "Al11": [1.02, 6.56, 10.64], "Al12": [4.09, 8.03, -1.28], "Al13": [3.2, 5.83, 5.51], "Al14": [5.57, 4.39, 4.13], "Al15": [6.9, 6.48, 2.33], "Al16": [8.65, 10.23, 0.07], "Al17": [3.39, 0.26, 1.31], "Al18": [0.38, 6.06, 7.49], "Al19": [2.9, 1.43, 7.67], "Al20": [5.07, 5.32, 10.15], "La21": [3.29, 6.24, 1.86], "La22": [3.0, 9.24, 7.44], "La23": [2.47, 3.36, 10.62], "La24": [6.49, 8.39, 9.4], "La25": [5.67, 3.47, 7.23], "La26": [9.36, 8.52, 7.25], "La27": [5.06, 0.09, 10.19], "La28": [9.08, 5.77, 5.07], "La29": [-0.38, 6.76, 2.0], "La30": [3.41, 9.26, 3.7], "La31": [6.19, -0.03, 6.46], "La32": [8.96, 0.56, 8.91], "La33": [5.91, 2.95, 1.12], "La34": [8.55, 9.72, 3.63], "La35": [10.47, 3.39, 11.4], "La36": [0.28, 0.66, 5.88], "La37": [0.44, 10.24, 2.09], "La38": [1.14, 11.13, 10.22], "La39": [2.35, 2.95, 2.93], "La40": [5.87, 7.34, 5.69], "La41": [8.49, 5.42, 9.06], "O42": [10.05, 6.24, 7.57], "O43": [7.8, 10.11, 7.71], "O44": [4.28, 4.52, 11.52], "O45": [10.02, 9.05, 0.05], "O46": [1.57, 4.68, 1.62], "O47": [5.45, 8.87, -0.49], "O48": [0.56, 2.77, 4.67], "O49": [4.42, 1.54, 6.82], "O50": [6.34, 4.17, 9.41], "O51": [10.55, 2.68, 1.72], "O52": [10.29, 0.15, 2.89], "O53": [5.69, 7.78, 2.22], "O54": [6.78, 5.72, 3.92], "O55": [6.08, 1.93, 11.24], "O56": [4.24, 6.98, 9.54], "O57": [7.68, 0.33, 4.65], "O58": [6.68, 1.51, 8.58], "O59": [2.32, 4.55, 4.65], "O60": [10.34, 9.75, 5.46], "O61": [2.46, 0.36, 2.83], "O62": [4.8, 9.48, 5.58], "O63": [2.11, 10.65, 0.44], "O64": [2.74, 9.44, 9.84], "O65": [7.03, 6.85, 7.61], "O66": [8.15, 7.94, 5.11], "O67": [3.2, 1.43, 9.42], "O68": [1.76, 11.21, 7.68], "O69": [3.74, 1.91, 0.81], "O70": [6.9, 5.05, 1.28], "O71": [7.93, 1.84, 2.27], "O72": [5.0, 10.03, 8.38], "O73": [-0.17, 7.5, 11.46], "O74": [1.76, 8.05, 2.31], "O75": [3.71, 7.02, 6.89], "O76": [9.73, 0.44, 0.22], "O77": [6.35, 2.88, 4.53], "O78": [10.95, 4.28, 6.1], "O79": [9.6, 5.23, -0.3], "O80": [10.29, 5.15, 3.21], "O81": [9.19, 2.9, 4.52], "O82": [7.48, 9.91, 1.35], "O83": [4.47, 4.18, 2.79], "O84": [6.51, 6.32, 10.75], "O85": [10.36, 9.87, 9.31], "O86": [1.48, 6.78, 8.87], "O87": [7.29, 10.44, 10.52], "O88": [0.49, 1.96, 10.84], "O89": [10.61, 8.47, 3.05], "O90": [1.66, 9.57, 5.23], "O91": [8.7, 2.83, 9.94], "O92": [10.01, 1.5, 6.92], "O93": [2.48, 7.03, 11.57], "O94": [4.65, 10.42, 1.75], "O95": [8.7, 7.77, 9.56], "O96": [3.88, 4.6, 8.82], "O97": [0.07, 7.25, 6.17], "O98": [4.83, 4.97, 5.63], "O99": [0.63, 4.86, 10.64], "O100": [8.22, 4.0, 6.88], "O101": [8.39, 7.03, 1.53], "O102": [3.68, 6.97, 4.21], "O103": [1.99, 5.31, 6.94], "O104": [1.78, 2.51, 6.96], "Pb105": [1.31, 3.86, 5.98]}}, "gap_in_hse06_ev": 5.2, "gap_in_r2scan_ev": 4.15, "levels": [{"charges": "+1/0", "above_valence_edge_in_hse06_ev": 2.38, "below_conduction_edge_in_hse06_ev": 2.82, "above_valence_edge_in_r2scan_ev": 1.52}, {"charges": "0/−1", "above_valence_edge_in_hse06_ev": 2.13, "below_conduction_edge_in_hse06_ev": 3.07, "above_valence_edge_in_r2scan_ev": 1.32}, {"charges": "+1/−1", "above_valence_edge_in_hse06_ev": 2.26, "below_conduction_edge_in_hse06_ev": 2.94, "above_valence_edge_in_r2scan_ev": 1.42}], "vertical_levels": [{"from_charge": "+1", "to_charge": "0", "above_valence_edge_in_hse06_ev": 4.08, "below_conduction_edge_in_hse06_ev": 1.12}, {"from_charge": "0", "to_charge": "+1", "above_valence_edge_in_hse06_ev": 0.85, "below_conduction_edge_in_hse06_ev": 4.35}, {"from_charge": "0", "to_charge": "−1", "above_valence_edge_in_hse06_ev": 3.53, "below_conduction_edge_in_hse06_ev": 1.67}, {"from_charge": "−1", "to_charge": "0", "above_valence_edge_in_hse06_ev": 0.57, "below_conduction_edge_in_hse06_ev": 4.63}], "u_by_charge_in_hse06_ev": {"0": -0.25}, "states_in_hse06": [{"charge": "+1", "unpaired_electrons": 0, "lowest_of_the_charges_tried_at_fermi_levels": "below 2.26 eV", "formation_energy_in_r2scan_ev": 6.28, "correction_included_in_hse06_ev": 0.31, "bonds_of_the_added_Pb": "O at 1.99, O at 2.04, O at 2.10, O at 2.10, O at 2.12 Å", "unpaired_electrons_tried_in_either_method": [0], "starts": {"HSE06": 1, "r²SCAN": 7}, "largest_force_ev_per_angstrom": 0.018, "relaxed_positions_of_atoms_that_moved_over_0.15_angstrom": {"Al19": [2.96, 1.39, 7.85], "La23": [2.42, 3.38, 10.43], "La36": [0.13, 0.49, 5.85], "La39": [2.46, 2.91, 2.81], "O48": [0.61, 2.59, 4.63], "O49": [4.3, 1.69, 6.8], "O59": [2.57, 4.48, 4.66], "O67": [3.28, 1.27, 9.57], "O75": [3.81, 7.13, 6.91], "O78": [10.89, 4.32, 6.27], "O96": [3.95, 4.7, 8.72], "O103": [2.01, 5.61, 6.87], "O104": [1.85, 2.75, 7.92], "Pb105": [1.49, 3.69, 6.2]}}, {"charge": "0", "unpaired_electrons": 1, "carriers": "on or beside the defect", "formation_energy_in_r2scan_ev": 7.8, "bonds_of_the_added_Pb": "O at 2.16, O at 2.16, O at 2.21, O at 2.24, O at 2.25 Å", "atoms_with_most_spin": [{"atom": "Pb105", "spin": 0.28}, {"atom": "O104", "spin": 0.28, "from_the_added_atom_angstrom": 2.2, "bonds": "Al at 1.75, Pb at 2.16, La at 2.41 Å"}, {"atom": "O59", "spin": 0.17, "from_the_added_atom_angstrom": 2.2, "bonds": "Al at 1.80, Pb at 2.21, La at 2.39, La at 3.10 Å"}, {"atom": "O48", "spin": 0.14, "from_the_added_atom_angstrom": 2.3, "bonds": "Al at 1.77, Pb at 2.25, La at 2.46, La at 2.52 Å"}], "unpaired_electrons_tried_in_either_method": [1], "starts": {"HSE06": 1, "r²SCAN": 12}, "largest_force_ev_per_angstrom": 0.018, "relaxed_positions_of_atoms_that_moved_over_0.15_angstrom": {"Al19": [2.95, 1.44, 7.97], "La27": [5.19, 0.07, 10.3], "La36": [0.18, 0.53, 5.81], "O48": [0.57, 2.57, 4.48], "O49": [4.31, 1.7, 6.93], "O55": [6.23, 1.92, 11.26], "O59": [2.42, 4.69, 4.47], "O67": [3.3, 1.21, 9.68], "O68": [1.76, 11.36, 7.63], "O75": [3.79, 7.17, 6.9], "O88": [0.57, 1.95, 11.04], "O96": [4.03, 4.71, 8.69], "O103": [2.06, 5.55, 6.86], "O104": [1.87, 2.81, 8.21], "Pb105": [1.67, 3.54, 6.2]}}, {"charge": "−1", "unpaired_electrons": 0, "carriers": "on or beside the defect", "lowest_of_the_charges_tried_at_fermi_levels": "above 2.26 eV", "formation_energy_in_r2scan_ev": 9.11, "correction_included_in_hse06_ev": -0.08, "bonds_of_the_added_Pb": "O at 2.17, O at 2.31, O at 2.35, O at 2.41 Å", "unpaired_electrons_tried_in_either_method": [0, 2], "starts": {"HSE06": 1, "r²SCAN": 20}, "largest_force_ev_per_angstrom": 0.047, "relaxed_positions_of_atoms_that_moved_over_0.15_angstrom": {"Al2": [10.59, 3.44, 3.37], "Al5": [9.77, 3.13, 6.4], "Al6": [3.29, 6.24, 8.23], "Al10": [7.8, 2.0, 4.14], "Al13": [3.12, 5.83, 5.1], "Al19": [2.96, 1.48, 8.13], "La22": [2.99, 9.39, 7.42], "La23": [2.3, 3.36, 10.67], "La24": [6.37, 8.3, 9.26], "La25": [5.77, 3.6, 7.24], "La27": [5.22, 0.05, 10.34], "La31": [6.1, 0.1, 6.53], "La39": [2.47, 2.88, 2.83], "La41": [8.67, 5.43, 9.1], "O44": [4.34, 4.33, 11.35], "O46": [1.89, 4.24, 1.19], "O48": [0.65, 2.57, 4.55], "O49": [4.32, 1.75, 7.06], "O50": [6.49, 4.17, 9.41], "O53": [5.64, 7.64, 2.13], "O55": [6.32, 1.88, 11.26], "O56": [4.25, 6.89, 9.73], "O59": [2.24, 5.02, 3.85], "O62": [4.78, 9.65, 5.53], "O63": [2.13, 10.5, 0.49], "O64": [2.56, 9.24, 9.76], "O65": [7.16, 6.87, 7.49], "O67": [3.29, 1.16, 9.82], "O68": [1.77, 11.43, 7.68], "O69": [3.86, 1.78, 0.9], "O72": [4.95, 10.17, 8.44], "O75": [4.14, 7.42, 7.23], "O76": [9.7, 0.35, 0.38], "O77": [6.44, 2.94, 4.75], "O78": [11.13, 4.32, 6.2], "O83": [4.62, 4.06, 2.77], "O86": [1.56, 6.58, 8.84], "O88": [0.51, 1.83, 11.1], "O91": [8.81, 2.75, 9.88], "O93": [2.36, 6.92, 11.59], "O96": [4.14, 4.74, 8.56], "O98": [4.7, 5.0, 5.51], "O99": [0.36, 4.84, 10.57], "O100": [8.39, 4.07, 6.92], "O102": [3.8, 7.18, 4.25], "O103": [2.21, 5.81, 6.64], "O104": [1.89, 2.84, 8.38], "Pb105": [1.97, 3.54, 6.32]}}]}